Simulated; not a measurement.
{"step": "CN* → C* + N*", "face": "NiSi(111)", "about": "Part of a network of reactions for the thermal atomic layer deposition of NiSi on itself. The slab was cut from the crystal at rev-vdW-DF2's lattice (a = 5.156, b = 3.364, c = 5.600 Å), and is 8.2 Å thick, with its lowest 57% of atoms held and Ni and Si outermost. In rev-vdW-DF2 it had the lowest surface energy, by only 1 to 3%, of 39 endings of 9 low-index faces that aren't polar, each in its smallest cell, at chemical potentials midway between those of the film's equilibria with its two neighbouring solids. In rev-vdW-DF2's tests of this slab with Cl, CO and an adatom, a finer k-mesh than the energies' moved an energy of adsorption by up to 0.01 eV (0.8%), a wider cell (where the site was the same) by 0.009 eV (0.7%), and more held layers by 0.03 eV (2.3%), where the percentages are of those energies' mean size.", "method": "Plane-wave PAW DFT in our DFT code. rev-vdW-DF2 made the structures and vibrations, from starts that learned potentials proposed, and r²SCAN+rVV10, optB88-vdW and RPBE are single points on those structures. optB88-vdW is close kin to rev-vdW-DF2, so their agreement shows little, and RPBE has no dispersion, so it binds large fragments too weakly. A star marks what is adsorbed. Each fragment is alone in its cell on a clean face, where a film that grows is crowded and rough. Energies are electronic, with no zero-point energy unless they say so. The slab is Ni42Si48, with its lowest 51 atoms held, in a cell of 1.16 nm² by 22.5 Å, with a dipole correction. Its k-mesh is 2×2 shifted for structures and 3×3 shifted for energies, which are extrapolated from a Gaussian smearing of 0.2 eV. Each energy had a search for lower electronic states. rev-vdW-DF2's also tested for a magnet, and the other methods have spin only where it found one. Wavenumbers are with the slab held still, so by the reduced mass the stretch of a bond to one of its atoms is too low, by up to about half where that atom is much the lighter. Reactants and products are each at their lowest found, and apart, from runs that aren't among those timed here. Atoms count as bonded within 1.22 times the sum of their covalent radii plus 0.1 Å, and hollows of different stacking aren't told apart.", "search": "The learned potential PET-MAD began 18 scans and 40 guesses with the bonds half made, and refined the lowest, which it also tried at 24 other places. Another learned potential climbed from 32 copies of the lowest tops. DFT tried 2 of the lowest paths, and a lower one may exist. Moves between sites and conformers are taken to be faster than the step. One calculator jumped between all these structures, which is the likely cause of any warning on its trajectory's energy.", "known_errors": ["Against 15 barriers of small molecules on Ru, Rh, Ir and NiAl, derived from measurements (three are those of functionals that match molecular beams, one of them RPBE), the mean absolute error was 0.41 eV (46% of the mean size) in rev-vdW-DF2, 0.50 (55%) in r²SCAN+rVV10, 0.35 (39%) in optB88-vdW and 0.16 (18%) in RPBE. On average rev-vdW-DF2 put the 7 from the gas 0.56 eV (77%) too low, the 5 splittings on the surface 0.29 eV (31%) too low and the 3 recombinations 0.28 eV (22%) too high. In rev-vdW-DF2, 29 differences between them of over 0.2 eV (0.87 on average) were 58% off, and 86% had the right sign. So rev-vdW-DF2 missed our pass mark (0.2 eV and 25%, with differences under 50% off and 85% right in sign). RPBE met it. Trends between faces are barely tested. No measured case had a halogen, a precursor or a large ligand, or was on Mo or a silicide.", "A random 162 steps were searched again on PET-MAD alone, about three times as hard and from another seed. In rev-vdW-DF2 its top was over 0.1 eV lower (about 14% of a typical barrier) in 24, and that much higher in 11. Only 10 of the lower ones were converged saddles that lead to the products, and those were at most 0.5 eV lower.", "As a test of the program alone, VASP made r²SCAN+rVV10 single points on the same structures for 1099 steps of smaller fragments without spin. Its barriers differed from our DFT code's by a mean 0.004 eV (0.6% of their mean size), and by at most 0.03."], "outcome": "The top is a saddle that was converged on DFT's forces, with a negative curvature along its mode. DFT relaxations from its two sides gave the structures before and after it. Those could stop at 0.05 eV/Å, so either may be a shelf and no true minimum.", "top_above_the_reactants_eV": {"rev-vdW-DF2": 1.5, "r²SCAN+rVV10": 1.59, "optB88-vdW": 1.45, "RPBE": 1.51, "range": "0.14 eV, 9% of their mean size (0.14 eV without RPBE)"}, "reaction_energy_eV": {"rev-vdW-DF2": 0.04, "r²SCAN+rVV10": -0.16, "optB88-vdW": -0.02, "RPBE": -0.02, "range": "0.20 eV, of values near zero (0.20 eV without RPBE)", "signs": "differ"}, "rates": {"about": "By transition-state theory, at kT/h over the highest in free energy of the top and the two sides, with no tunnelling, diffusion or count of equivalent paths. Where two fragments meet, a constant is per site, and is to be multiplied by both coverages. The adsorbate's atoms vibrate harmonically on a rigid slab, with imaginary modes and those under 50 cm⁻¹ raised to that, which understates the entropy of what is loosely bound.", "°C": [200, 300, 400], "forward": {"rev-vdW-DF2_zero_point_change_to_the_top_eV": -0.06, "rev-vdW-DF2_prefactor_over_the_top_at_300_°C_per_s": "9.4e+12", "log10_rate_constant_per_s": {"rev-vdW-DF2": [-2.5, 0.3, 2.2], "r²SCAN+rVV10": [-3.4, -0.5, 1.6], "optB88-vdW": [-1.9, 0.8, 2.6], "RPBE": [-2.6, 0.2, 2.1], "range": [1.5, 1.3, 1.0], "range_without_RPBE": [1.5, 1.3, 1.0]}}, "backward": {"rev-vdW-DF2_zero_point_change_to_the_top_eV": -0.03, "rev-vdW-DF2_prefactor_over_the_top_at_300_°C_per_s": "1.0e+13", "log10_rate_constant_per_s": {"rev-vdW-DF2": [-2.2, 0.5, 2.4], "r²SCAN+rVV10": [-5.3, -2.1, 0.2], "optB88-vdW": [-2.3, 0.4, 2.3], "RPBE": [-3.0, -0.2, 1.8], "range": [3.1, 2.6, 2.2], "range_without_RPBE": [3.1, 2.6, 2.2]}}}, "in_rev-vdW-DF2": {"apart": {"CN*": "C to 1 Ni and 2 Si; N to 2 Si", "C*": "C to 1 Ni and 3 Si", "N*": "N to 3 Si"}, "along_the_path": {"before": {"eV_against_the_top_on_the_structures_mesh": -0.95, "parting_C1–N2_Å": 1.38, "bonded": "C to 1 Ni and 2 Si; N to 1 Ni and 2 Si"}, "top": {"eV_against_the_top_on_the_structures_mesh": 0.0, "parting_C1–N2_Å": 2.06, "bonded": "C to 2 Ni and 2 Si; N to 1 Ni and 2 Si"}, "after": {"eV_against_the_top_on_the_structures_mesh": -0.27, "parting_C1–N2_Å": 2.73, "bonded": "C to 2 Ni and 2 Si; N to 1 Ni and 2 Si"}}, "at_the_top": {"bonds_to_the_slab_Å": {"C1–Si(s)": [1.82, 1.89], "C1–Ni(s)": [1.99, 2.17], "N2–Si(s)": [1.75, 1.79], "N2–Ni(s)": [2.05]}, "bader_charge_e": -3.24, "bader_charges_e": {"C1": -1.52, "N2": -1.72}, "work_function_eV": {"clean": 4.92, "with_it": 4.93}, "d_band_centre_of_the_bonded_atoms_when_clean_eV": -2.2, "largest_move_of_a_slab_atom_Å": 0.33, "wavenumbers_cm-1": "325i 342 435 467 706 776", "structure_Å": "C1 0.00 0.00 -0.05; N2 0.05 2.04 0.23; Ni(s) 0.31 -1.36 -1.72; Ni(s) 0.72 1.16 -1.50; Si(s) -1.56 -1.06 -0.17; Si(s) 1.74 -0.42 0.31; Si(s) -1.46 2.36 -0.59; Si(s) 1.62 2.84 -0.13"}}, "doubts": ["Some of these results are doubtful; see the notes after them."], "notes_on_the_results": {"doubts": ["C* moves distant atoms of the slab by up to 0.46 Å, so its energy may include a change of the face itself."]}, "run_times": ["a search for a fragment's poses with the learned potential PET-MAD (92 atoms): 254 s on 16 vCPUs (AMD EPYC).", "a search for a step's saddles with the learned potential PET-MAD (92 atoms): 1,124 s on 16 vCPUs (AMD EPYC).", "rev-vdW-DF2 search for a saddle and its ends in our DFT code, with the learned potential PET-MAD choosing the steps (92 atoms): 650 s on 16 vCPUs (AMD EPYC).", "rev-vdW-DF2 relaxation of a slab in our DFT code (90 atoms): 40 s on 16 vCPUs (AMD EPYC).", "rev-vdW-DF2 single point on a slab in our DFT code, with a search for lower electronic states, 3 runs (90 to 92 atoms): 17 to 251 s each on 16 vCPUs (AMD EPYC).", "r²SCAN+rVV10 single point on a slab in our DFT code, with a search for lower electronic states, 2 runs (90 to 92 atoms): 106 to 125 s each on 16 vCPUs (AMD EPYC).", "optB88-vdW single point on a slab in our DFT code, with a search for lower electronic states, 2 runs (90 to 92 atoms): 37 to 83 s each on 16 vCPUs (AMD EPYC).", "RPBE single point on a slab in our DFT code, with a search for lower electronic states, 2 runs (90 to 92 atoms): 27 to 44 s each on 16 vCPUs (AMD EPYC).", "searches for saddles and their ends with a learned potential, and not DFT (92 atoms): 16 s on one shared H100.", "rev-vdW-DF2 force constants of an adsorbate by finite differences in our DFT code (92 atoms): 167 s on 16 vCPUs (AMD EPYC)."]}